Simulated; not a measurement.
{"formula": "Ba4PN", "space_group": "P2/m", "property": "plasma frequency and Fermi velocity", "method": {"name": "r²SCAN+rVV10", "program": "The DFT code and BoltzTraP2 26.3.1", "known_error": "In our tests on 28 metals, its plasma frequencies missed the measured ones by 13% in the median and were mostly too high, most of all in the magnets Fe and FeSn, at 1.7 and 2.6 times the measured."}, "notes": ["BoltzTraP2 interpolated the bands from 323 irreducible k-points. The sums over the Fermi surface are at 300 K, without spin–orbit coupling. The plasma frequency is Drude's, unscreened. All electrons are taken to have one mean free path λ, which isn't calculated. Correlations that make electrons heavier are left out.", "These are the figures of the magnetic order that is given, and can change much with that order."], "structure": {"cell": {"a": 7.514, "b": 4.326, "c": 8.074, "beta": 109.2}, "sites": [["Ba", "2m", 0.2853, 0, 0.7981], ["Ba", "2n", 0.2773, 0.5, 0.2129], ["P", "1a", 0, 0, 0], ["N", "1e", 0.5, 0.5, 0]], "relaxed_in": "r²SCAN+rVV10", "starting_structure": "a calculated one from the Alexandria database"}, "values": {"plasma_frequency_eV": 0.71, "rms_fermi_velocity_1e5_m_per_s": 1.55, "resistivity_times_mean_free_path_1e-16_ohm_m2": 165, "lowest_plasma_frequency_eV": 0.27, "highest_plasma_frequency_eV": 1.05, "resistivity_times_mean_free_path_along_best_axis_1e-16_ohm_m2": 73.6, "resistivity_times_mean_free_path_along_worst_axis_1e-16_ohm_m2": null}, "ground_state": {"method": "r²SCAN+rVV10", "program": "dft", "energy_above_hull_meV_per_atom": null, "magnetic_order": "antiferromagnetic", "kind_of_order_is_decided_in_this_method": false}, "notes_on_the_results": {"notes": ["The plasma frequency is 1.05 eV along b, 0.58 along a and 0.27 normal to the ab plane, with a root mean square of 0.71. On their own k-mesh, these sums have 0.33 states per eV and atom at the Fermi level.", "The resistivity times λ is 73.6 × 10⁻¹⁶ Ω m² along b, 271 at 3° from a and 1100 at 3° from the normal to the ab plane, with a harmonic mean of 165. A product of over 999 isn't given as a value, since it is only rough, and the k-mesh's noise can make it far too low.", "The remaining notes are on the crystal's structure and ground state.", "The magnetic order is undecided, since the lowest states are too close to rank with confidence. The spin density's absolute value adds up to 1.16 μB per formula unit, and the moments within atomic spheres, without their signs, to 0.05. Before it's relaxed, this state lies 9.2 meV per atom below the one without spin. DFT often gives a metal weak moments that the real one lacks, so this one's may not be real.", "The lowest ferrimagnetic state lies 0.6 meV per atom above this one, with the full k-points and before either is relaxed.", "The energy above the hull has no value, since the competing phases weren't searched for spins that no one atom holds, which could lower them too. The crystal's state without spin lies at least 81 meV per atom above the hull, by our list of measured and predicted phases in the same method, and perhaps much more."]}, "run_times": {"this_property": ["r²SCAN+rVV10 single point with band energies (12 atoms, 168 k-points, bands at 50 k-points, spin-polarised): 5.3 min on 4 vCPUs (Intel Xeon).", "r²SCAN+rVV10 single point with band energies, 4 runs (12 atoms, 168 k-points, spin-polarised): from 41 s (bands at 126 k-points) to 3.8 min (bands at 323 k-points) on 16 vCPUs (Intel Xeon), summing to 7.7 min.", "BoltzTraP2, band interpolation and Boltzmann transport, 3 runs (12 atoms, 12 bands): from 2 s (50 irreducible k-points) to 6 s (323 irreducible k-points) on 4 vCPUs, summing to 12 s.", "Together these used 2.4 vCPU-hours."]}}